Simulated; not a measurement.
{"formula": "Sr(BF4)F", "space_group": "C2/c", "property": "relaxed structure and formation energy", "method": {"name": "r²SCAN", "program": "dft", "known_error": "On oxides and halides in our tests, it missed measured formation enthalpies by 0.07 eV per atom and volumes by 1% on average. Its competing phases and elements may have used any of our builds. Put on one zero, their energies agreed within 0.13 meV per atom in nine of ten, but about one magnetic run in fifty ended in another state."}, "notes": ["The hull is built from a list of measured and predicted phases of these elements, in the same method. Most of those were relaxed by a learned potential and then loosely by DFT, which in a few left the potential's cell as it was.", "A label such as F1 counts that element's sites, in the structure's order.", "The formation energy is relative to fcc Sr (ferromagnetic in r²SCAN, unlike the real metal; the moments lower that metal by about 8 meV per Sr atom), α-rhombohedral B and F₂ molecules.", "Our list of phases has no other structure of this formula, so none was compared.", "The gap of a halide in r²SCAN is typically 25 to 35% too narrow, by our tests."], "caution": "Some of these results are doubtful; see the notes after them.", "structure": {"cell": {"a": 8.588, "b": 7.934, "c": 8.4, "beta": 117.6}, "sites": [["Sr", "4c", 0.25, 0.25, 0], ["B", "4e", 0, 0.1382, 0.25], ["F", "4e", 0, 0.6653, 0.25], ["F", "8f", 0.0869, 0.2388, 0.1799], ["F", "8f", 0.1227, 0.0357, 0.3872]], "relaxed_in": "r²SCAN", "before_relaxation": {"source": "a calculated one from the Alexandria database", "space_group": "C2/c", "cell": {"a": 8.548, "b": 8.181, "c": 8.554, "beta": 118.15}, "sites": [["Sr", "4c", 0.25, 0.25, 0], ["B", "4e", 0, 0.1331, 0.25], ["F", "4e", 0, 0.667, 0.25], ["F", "8f", 0.0793, 0.2321, 0.1717], ["F", "8f", 0.1315, 0.0325, 0.3825]]}}, "values": {"formation_energy_eV_per_atom": -3.545, "energy_above_hull_meV_per_atom": 99, "cohesive_energy_eV_per_atom": 5.31, "band_gap_eV": 6.84, "gap_is_direct": true, "least_direct_gap_eV": 6.84, "density_g_per_cm3": 2.53, "volume_Å3_per_atom": 18.12, "magnetic_order": "none", "dimensions_of_bonding": 3, "is_polar": false, "nearest_neighbours_Å": {"B–F": 1.4, "Sr–F": 2.3}, "neighbours": {"Sr": "6 F (2 at 2.30, 2 at 2.49 and 2 at 2.50 Å) [SrF₆ octahedron, angles 82 to 98°]", "B": "4 F (2 at 1.40 and 2 at 1.41 Å)", "F1": "2 Sr at 2.30 Å (146° apart)", "F2": "1 B at 1.40 Å and 1 Sr at 2.49 Å", "F3": "1 B at 1.41 Å and 1 Sr at 2.50 Å"}, "lowest_mixture_of_other_formulas": [{"formula": "Sr(BF4)2", "space_group": "Pbca", "share_of_atoms": 0.786, "formation_energy_eV_per_atom": -3.481}, {"formula": "SrF2", "space_group": "Fm-3m", "share_of_atoms": 0.214, "formation_energy_eV_per_atom": -4.24, "structure_is_from": "the Materials Project"}], "energy_above_that_mixture_meV_per_atom": 99}, "notes_on_the_results": {"notes": ["DFT reaches this structure both by itself and after a learned potential has taken the relaxation's first steps. No distortion of lower symmetry was looked for, except any that an order of spins or orbitals brings, so the crystal may be unstable against one.", "In a separate calculation of its elastic constants at 0 K, a strain lowered the structure's energy, so it came out mechanically unstable. These values are for it undistorted.", "Through its 6 F, Sr shares corners with 2 Sr (Sr–F–Sr 146°) and 4 B. Through its 4 F, B shares corners with 4 Sr.", "No moments survive from a start with parallel spins.", "The band gap is direct, at Γ."]}, "run_times": {"relaxation_and_ground_state": ["The learned potential PET-MAD, first guess at the structure, which DFT may not use (14 atoms): 18 s on 4 vCPUs (Intel Xeon).", "r²SCAN single point, 2 runs (14 atoms, 36 k-points, spin-polarised): 12 to 13 s each on 4 vCPUs (AMD EPYC).", "r²SCAN single point (14 atoms, 192 k-points): 7 s on 16 vCPUs (AMD EPYC).", "r²SCAN relaxation, 2 runs (14 atoms): 10 s (30 k-points, 4 steps) and 24 s (36 k-points, 9 steps) on 4 vCPUs (AMD EPYC).", "r²SCAN relaxation (14 atoms, 36 k-points, 9 steps): 11 s on 16 vCPUs (AMD EPYC).", "r²SCAN single point with band energies (14 atoms, 36 k-points, bands at 106 k-points): 10 s on 16 vCPUs (AMD EPYC).", "r²SCAN single point with band energies (14 atoms, 36 k-points, bands at 30 k-points): 9 s on 4 vCPUs (AMD EPYC).", "Together these used 13 vCPU-minutes."]}}